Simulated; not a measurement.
{"formula": "C7H6MnN4O2", "space_group": "P2_1/c", "property": "refractive index and optical absorption", "method": {"name": "r²SCAN+rVV10 by independent particles, moved to HSE06's gap, without excitons, local fields, phonons or spin–orbit coupling", "program": "dft", "known_error": "We have no test on magnets, and in our tests on 54 other crystals with direct gaps over 1.2 eV, it missed the refractive index measured below the gap by 3% on average."}, "notes": ["In a magnet one shift for all transitions is crude, and those within an ion's own shell, which colour many such crystals, are missing.", "The onsets share the error of HSE06's gap. In our tests on eight chalcogenides of divalent manganese, HSE06 missed the measured gap by 0.3 eV on average, and was about 1 eV too narrow in the one oxide.", "Coordinates of k are in the reciprocal axes of the conventional cell.", "The remaining notes are on the crystal's structure and ground state.", "r²SCAN makes azides too stable beside N₂. So an azide can seem stable though the real one would release energy by giving off N₂.", "Without a U, the gap in r²SCAN+rVV10 of a compound with moments on an open d shell can be several times too narrow.", "r²SCAN+rVV10 can choose the wrong magnetic order, or give one to a crystal that really has none."], "caution": "The crystal's structure or ground state is in some doubt; see the notes after the results.", "structure": {"cell": {"a": 9.204, "b": 10.963, "c": 7.8, "beta": 105.05}, "sites": [["Mn", "4e", 0.0175, 0.1276, 0.3774], ["C", "4e", 0.2261, 0.1999, 0.1414], ["C", "4e", 0.3265, 0.5935, 0.3536], ["C", "4e", 0.3805, 0.1623, 0.1416], ["C", "4e", 0.3868, 0.7011, 0.4388], ["C", "4e", 0.4121, 0.5215, 0.2689], ["C", "4e", 0.442, 0.0543, 0.2257], ["C", "4e", 0.4686, 0.2354, 0.0619], ["O", "4e", 0.1437, 0.124, 0.1945], ["O", "4e", 0.1831, 0.193, 0.5892], ["N", "4e", 0.0832, 0.6901, 0.6731], ["N", "4e", 0.0939, 0.6302, 0.7996], ["N", "4e", 0.1035, 0.5691, 0.927], ["N", "4e", 0.1779, 0.5573, 0.3488], ["H", "4e", 0.1459, 0.5862, 0.458], ["H", "4e", 0.1688, 0.0352, 0.8412], ["H", "4e", 0.3226, 0.7563, 0.5087], ["H", "4e", 0.3742, -0.003, 0.2881], ["H", "4e", 0.3631, 0.0613, 0.7027], ["H", "4e", 0.4215, 0.181, 0.4972]], "relaxed_in": "r²SCAN+rVV10", "starting_structure": "a measured one from the Crystallography Open Database"}, "values": {"refractive_index_at_long_wavelengths": 1.92, "electronic_permittivity": 3.7, "refractive_index_at_589_nm": 2.0, "refractive_index_at_589_nm_by_polarisation": {"at 33° from c": 1.89, "along b": 1.98, "at 18° from a": 2.11}, "birefringence_at_long_wavelengths": 0.181, "birefringence_at_589_nm": 0.218, "abbe_number": 16, "onset_of_direct_absorption_at_1_per_μm_eV": 3.62, "onset_above_band_gap_eV": 0.09, "onset_of_direct_absorption_at_10_per_μm_eV": 3.67, "direct_absorption_at_589_nm_per_μm": 0, "efficiency_of_an_ideal_solar_cell_0.5_μm_thick_by_direct_absorption_percent": 0.8}, "ground_state": {"method": "r²SCAN+rVV10", "program": "dft", "energy_above_hull_meV_per_atom": 226, "magnetic_order": "antiferromagnetic"}, "notes_on_the_results": {"notes": ["Every transition is moved up by 1.27 eV, which makes the least direct gap 3.60 eV, as in HSE06. The band gap in HSE06 is 3.54 eV, and without phonons nothing is absorbed between the two.", "The transition across r²SCAN+rVV10's least direct gap, at the zone-boundary point k = (0, 0, 0.5), is forbidden or nearly so: its Kane energy 2|p|²/m is under 0.01 eV. The first transition at that point whose mean Kane energy is 1 eV or more lies 1.51 eV higher. But absorption is strong just above that gap, so the transition across the least direct gap doesn't describe the edge.", "The polarisations' onsets lie close together: their spread, from where one reaches 1 per μm to where all do, is 0.05 eV.", "Up to 11 eV, the mean ε₂, smoothed by 0.1 eV, has peaks of 2.1 at 3.9 eV, 4.4 at 5.1 eV and 4.4 at 6.8 eV.", "The remaining notes are on the crystal's structure and ground state.", "Its volume ends 6% smaller than in the measured structure from which it began."]}, "run_times": {"this_property": ["HSE06 single point with band energies (80 atoms, 12 k-points, bands at 6 k-points, spin-polarised): 82 s on 32 vCPUs (AMD EPYC).", "r²SCAN+rVV10 single point with independent-particle optics (80 atoms, 60 k-points, 370 bands, k·p interpolation between the k-points, spin-polarised): 4.5 min on 16 vCPUs (AMD EPYC).", "r²SCAN+rVV10 single point with independent-particle optics (80 atoms, 60 k-points, 1 k-point for the optics, 122 empty bands, spin-polarised): 4.7 min on 16 vCPUs (AMD EPYC).", "Together these used 3.2 vCPU-hours."]}}